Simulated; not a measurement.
{"formula": "K3U2ZrO9", "space_group": "P3m1", "property": "electric field gradients and quadrupole couplings", "method": {"name": "r²SCAN+U (U = 1 eV on uranium)", "program": "dft", "known_error": "In our tests on 74 crystals, none a known magnet or with a U, 83 quadrupole couplings lay typically 10% from the measured ones, but small ones can be far off, and in four salts with nearly degenerate d orbitals Fe's Mössbauer splittings were mostly 1.6 to 3 times too large."}, "notes": ["The gradients are for atoms at rest. Vzz is the tensor's principal value of largest size. A coupling is the size of eQVzz/h, for the isotope's tabulated quadrupole moment Q (Stone, IAEA, INDC(NDS)-0833, 2021). A site's number counts its element's sites in the structure's order.", "Spin–orbit coupling is left out, which can move the gradients at and beside U. In our tests it moved some heavy elements' by next to nothing, and Bi's in Bi₂Se₃ by over half.", "The gradients are those of the magnetic state, whose order, uneven filling of the orbitals or slight distortion can give a site a gradient or an asymmetry that the structure's symmetry forbids. Where it makes a site's atoms differ, the largest is given. An NQR line leaves out the hyperfine field of that order, which would split it.", "The remaining notes are on the crystal's structure and ground state.", "The ground state's moments on uranium are the spins alone, without the orbital moments that spin–orbit coupling brings. The real moments on uranium, and their order, may be quite different, or they may vanish.", "In our tests on UO₂, CeO₂ and CeF₃, the gap in r²SCAN+U was about 1 to 3 eV too narrow (against the measured gaps in Chen and Kaltsoyannis, J. Phys. Chem. C 126, 11426, 2022; Lukens et al., Chemical Science, 2023; and Itoh et al., Journal of Luminescence, 2009).", "With spin–orbit coupling a gap in r²SCAN+U is usually too narrow, so it needn't be nearer the real one than the gap without.", "r²SCAN+U can choose the wrong magnetic order, or give one to a crystal that really has none.", "With a U, an order of the f orbitals can distort a crystal far more than it really does."], "caution": "The crystal's structure or ground state is in some doubt; see the notes after the results.", "values": {"sites": {"K1": {"Vzz_1e21_V_per_m2": 0.095, "asymmetry": 0.0, "Vzz_axis": "along c", "isotope": "39K", "quadrupole_coupling_size_MHz": 0.139, "highest_NQR_line_MHz": 0.069}, "K2": {"Vzz_1e21_V_per_m2": 0.33, "asymmetry": 0.0, "Vzz_axis": "along c", "isotope": "39K", "quadrupole_coupling_size_MHz": 0.486, "highest_NQR_line_MHz": 0.243}, "K3": {"Vzz_1e21_V_per_m2": -0.35, "asymmetry": 0.0, "Vzz_axis": "along c", "isotope": "39K", "quadrupole_coupling_size_MHz": 0.512, "highest_NQR_line_MHz": 0.256}, "U1": {"Vzz_1e21_V_per_m2": null}, "U2": {"Vzz_1e21_V_per_m2": null}, "Zr": {"Vzz_1e21_V_per_m2": 0.49, "asymmetry": 0.0, "isotope": "91Zr", "quadrupole_coupling_size_MHz": 2.07, "highest_NQR_line_MHz": 0.621}, "O1": {"Vzz_1e21_V_per_m2": 2.57, "asymmetry": 0.01, "isotope": "17O", "quadrupole_coupling_size_MHz": 1.59, "highest_NQR_line_MHz": 0.477}, "O2": {"Vzz_1e21_V_per_m2": 1.74, "asymmetry": 0.01, "isotope": "17O", "quadrupole_coupling_size_MHz": 1.07, "highest_NQR_line_MHz": 0.322}, "O3": {"Vzz_1e21_V_per_m2": 0.53, "asymmetry": 0.02, "isotope": "17O", "quadrupole_coupling_size_MHz": 0.325, "highest_NQR_line_MHz": 0.098}}}, "structure": {"cell": {"a": 5.982, "c": 7.337}, "sites": [["K", "1a", 0, 0, 0], ["K", "1b", "1/3", "2/3", 0.3264], ["K", "1c", "2/3", "1/3", 0.6634], ["U", "1a", 0, 0, 0.488], ["U", "1b", "1/3", "2/3", 0.8366], ["Zr", "1c", "2/3", "1/3", 0.1669], ["O", "3d", 0.1697, 0.8303, 0.6666], ["O", "3d", 0.4988, 0.5012, 0.9941], ["O", "3d", 0.8317, 0.1683, 0.3252]], "relaxed_in": "r²SCAN+U (U = 1 eV on uranium)", "starting_structure": "a calculated one from the Alexandria database"}, "ground_state": {"method": "r²SCAN+U", "program": "dft", "energy_above_hull_meV_per_atom": 5, "magnetic_order": "ferromagnetic", "kind_of_order_is_decided_in_this_method": false}, "notes_on_the_results": {"notes": ["In 10²¹ V/m², Vzz comes out as −2.7 (asymmetry 0.00) at U1 and +2.26 (asymmetry 0.00) at U2. That isn't given as a value, since the f shell may be partly filled, and this calculation can't be relied on for which of its orbitals are filled.", "The remaining notes are on the crystal's structure and ground state.", "The crystal's relaxation began in space group P-3m1 with 15 atoms in the primitive cell, and didn't keep that symmetry.", "The magnetic order is undecided, since the lowest states are too close to rank with confidence.", "The electrons with a U may settle in several states, and this is the lowest that a search found in this cell."]}, "run_times": {"this_property": ["r²SCAN+U single point with electric field gradients (15 atoms, 240 k-points, spin-polarised): 50 s on 16 vCPUs (Intel Xeon)."]}}